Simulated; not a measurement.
{"formula": "Mg2OsH4", "space_group": "Cmcm", "property": "effective masses", "method": {"name": "r²SCAN without spin–orbit coupling or phonons, as the bare bands' conductivity masses, averaged over each edge's carriers at 300 K", "program": "The DFT code and BoltzTraP2 26.3.1", "known_error": "We have no test on the edges of a gap that may lie between d levels, whose masses depend strongly on the functional."}, "notes": ["A carrier's mass is the harmonic mean over directions.", "The distance to the next band is the least at one k-point, among the states within 0.1 eV of the edge.", "Spin–orbit coupling on its heavy atoms can change the masses markedly.", "Coordinates of k are in the reciprocal axes of the conventional cell.", "The remaining notes are on the crystal's structure and ground state.", "The gap in r²SCAN is typically 20 to 30% too narrow, by our tests.", "With spin–orbit coupling a gap in r²SCAN is usually too narrow, so it needn't be nearer the real one than the gap without."], "structure": {"cell": {"a": 7.041, "b": 8.384, "c": 4.808}, "sites": [["Mg", "8g", 0.2067, 0.1413, 0.25], ["Os", "4c", 0, 0.8658, 0.25], ["H", "8f", 0, 0.2808, 0.5149], ["H", "8g", 0.2396, 0.8853, 0.25]], "relaxed_in": "r²SCAN", "starting_structure": "a calculated one, made by putting other elements into a structure from the Materials Project or the Crystallography Open Database and relaxing it with the learned potential PET-OMat"}, "values": {"electron_mass_mₑ": 0.84, "electron_masses_by_direction_mₑ": {"along a": 0.62, "along b": 0.91, "along c": 1.2}, "electron_density_of_states_mass_mₑ": 1.4, "effective_density_of_conduction_states_at_300_K_per_cm3": 4.3e+19, "conduction_bottom_at": "near k = (0, 1, 0.45)", "distance_to_the_next_conduction_band_eV": 0.0, "hole_mass_mₑ": 0.56, "hole_masses_by_direction_mₑ": {"along c": 0.28, "along b": 0.97, "along a": 1.5}, "hole_density_of_states_mass_mₑ": 0.7, "effective_density_of_valence_states_at_300_K_per_cm3": 1.5e+19, "valence_top_at": "zone-boundary point k = (0, 1, 0)", "distance_to_the_next_valence_band_eV": 0.13}, "ground_state": {"method": "r²SCAN", "program": "dft", "energy_above_hull_meV_per_atom": 0, "magnetic_order": "none"}, "run_times": {"this_property": ["r²SCAN single point with band energies, 2 runs (14 atoms, 72 k-points): 9 s (bands at 1 k-point) and 18 s (bands at 75 k-points) on 4 vCPUs (Intel Xeon).", "r²SCAN single point with band energies, 5 runs (14 atoms, 72 k-points): from 5 s (bands at 281 k-points) to 10 s (bands at 320 k-points) on 16 vCPUs, summing to 40 s.", "BoltzTraP2, band interpolation and Boltzmann transport (14 atoms, 4 bands, 675 irreducible k-points): 33 s on 4 vCPUs (AMD EPYC).", "Together these used 15 vCPU-minutes."]}}